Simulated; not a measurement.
{"formula": "ScB2", "space_group": "P6/mmm", "property": "relaxed structure and ground state", "method": {"name": "r²SCANh", "program": "dft", "in_general": "The crystal is relaxed with density functional theory in a plane-wave PAW code, using r²SCANh, a hybrid of r²SCAN with a tenth of exact exchange, with spin. DFT starts from a learned potential's guess (PET-MAD or PET-OMat) where that lies near the starting structure, and from the starting structure too where the guess goes far. A few collinear magnetic orders are tried wherever a moment survives, and the relaxation keeps the starting symmetry unless such an order lowers it. All this is at 0 K, for perfectly ordered crystals, without zero-point energy, spin–orbit coupling, a Hubbard U or long-range dispersion forces. Here r²SCAN relaxes each crystal first and searches its magnetic orders. r²SCANh then relaxes it again on a coarser k-mesh, and its energy is corrected to the usual mesh by the change that r²SCAN shows between the two. That leaves an error of about 2 meV per atom in an insulator, and up to 20 in a metal. Where both functionals give a crystal no moments and a gap of over 0.15 eV, and r²SCAN shows that the coarser mesh displaces its structure, that is corrected in the same way."}, "notes": ["r²SCANh began from r²SCAN's result, and ran on a coarser k-mesh. Its energy is corrected to the usual mesh by the change that r²SCAN shows between the two, which in a metal leaves it uncertain by 5 to 20 meV per atom."], "values": {"volume_Å3_per_atom": 10.02, "density_g_per_cm3": 3.68, "formation_energy_eV_per_atom": -0.909, "band_gap_eV": 0.0, "magnetic_order": "none"}, "structure": {"cell": {"a": 3.139, "c": 3.522}, "sites": [["Sc", "1a", 0, 0, 0], ["B", "2d", "1/3", "2/3", 0.5]], "relaxed_in": "r²SCANh", "starting_structure": "a measured one from the Crystallography Open Database", "before_relaxation": {"space_group": "P6/mmm", "cell": {"a": 3.15, "c": 3.52}, "sites": [["Sc", "1a", 0, 0, 0], ["B", "2d", "1/3", "2/3", 0.5]]}}, "measured": ["Measured at an unlisted temperature: a = 3.150 Å and c = 3.520 Å (Inorganic Materials (USSR) 3, 1304, 1967; COD 1510831). The relaxed volume is 0.6% smaller."], "notes_on_the_results": {"notes": ["Relaxed ScB₂: space group P6/mmm, 3 atoms in the primitive cell, 10.02 Å³ per atom, 3.68 g/cm³", "Neighbours: Sc has 12 B at 2.53 Å and 8 Sc (6 at 3.14 and 2 at 3.52 Å). B has 3 B at 1.81 Å and 6 Sc at 2.53 Å.", "Formation energy: −0.909 eV per atom, from hcp Sc (space group P6_3/mmc, ferromagnetic in the lowest state that our search found in r²SCANh, unlike the real metal; the moments lower it by about 75 meV per atom) and α-rhombohedral B (space group R-3m).", "Magnetism: no moments. No lower state with moments came from a search in r²SCAN.", "r²SCAN had relaxed the crystal to 10.05 Å³ per atom.", "Band gap (r²SCANh): none, so it is a metal."]}, "run_times": {"this_calculation": ["r²SCAN single point, 6 runs (3 atoms): from 1 s (900 k-points) to 5 s (1,210 k-points, spin-polarised, light settings) on 4 vCPUs, summing to 17 s.", "r²SCAN relaxation, 2 runs (3 atoms, 5 steps): 9 s (1,584 k-points) and 18 s (8,379 k-points) on 4 vCPUs.", "r²SCANh relaxation (3 atoms, 900 k-points, 5 steps): 72 s on 16 vCPUs (AMD EPYC).", "Together these used 22 vCPU-minutes."]}}